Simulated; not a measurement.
{"formula": "YBi15O24", "space_group": "Pm", "property": "band gap", "method": {"name": "HSE06, without phonons or spin–orbit coupling, but for the values that name the coupling", "program": "dft", "known_error": "In our tests on 150 semiconductors to which it gave 1 to 4 eV, HSE06 missed the measured gap by 0.3 eV on average, and was up to about 1 eV too narrow in ionic ones."}, "notes": ["Whether the gap is direct is left open, since the calculated cell is nearly 2 copies of a smaller one, whose bands it folds together.", "The change that spin–orbit coupling makes to the gap is from HSE06 made self-consistent with it.", "HSE06's band edges weren't searched for again with the coupling, so its gap with that may really be narrower.", "In our tests on 16 gaps under 4 eV, HSE06 with the coupling was 0.2 eV narrower than measured on average, and it can be 1 eV narrower in an ionic crystal."], "caution": "The crystal's structure or ground state is in some doubt; see the notes after the results.", "structure": {"cell": {"a": 7.856, "b": 7.679, "c": 11.31, "beta": 91.13}, "sites": [["Y", "1a", -0.0014, 0, -0.0043], ["Bi", "1a", 0.0303, 0, 0.5055], ["Bi", "1a", 0.5288, 0, 0.0175], ["Bi", "1a", 0.5477, 0, 0.5073], ["Bi", "1b", 0.0481, 0.5, 0.5064], ["Bi", "1b", 0.0587, 0.5, 0.0184], ["Bi", "1b", 0.5334, 0.5, 0.5184], ["Bi", "1b", 0.5373, 0.5, 0.0153], ["Bi", "2c", 0.2705, 0.2498, 0.26], ["Bi", "2c", 0.2916, 0.252, 0.7618], ["Bi", "2c", 0.7745, 0.2451, 0.2566], ["Bi", "2c", 0.7902, 0.2476, 0.7599], ["O", "1a", 0.7703, 0, 0.0922], ["O", "1a", 0.7851, 0, 0.3375], ["O", "1a", 0.7918, 0, 0.588], ["O", "1a", 0.7922, 0, 0.8369], ["O", "1b", 0.2723, 0.5, 0.1852], ["O", "1b", 0.2927, 0.5, 0.4349], ["O", "1b", 0.2898, 0.5, 0.6863], ["O", "1b", 0.2943, 0.5, 0.9343], ["O", "2c", 0, 0.2768, 0.8866], ["O", "2c", 0.0953, 0.2031, 0.6308], ["O", "2c", 0.1033, 0.2015, 0.117], ["O", "2c", 0.4882, 0.2039, 0.1438], ["O", "2c", 0.4937, 0.1999, 0.6388], ["O", "2c", 0.602, 0.2973, 0.3948], ["O", "2c", 0.5997, 0.2996, 0.8903], ["O", "2c", 0.9969, 0.3002, 0.3742]], "relaxed_in": "r²SCAN", "starting_structure": "a calculated one from the Materials Project"}, "values": {"band_gap_eV": 2.56, "gap_type": null, "least_direct_gap_eV": null, "band_gap_with_spin_orbit_eV": 2.44}, "ground_state": {"method": "r²SCAN", "program": "dft", "energy_above_hull_meV_per_atom": 34, "band_gap_eV": 1.97, "band_gap_with_spin_orbit_eV": 1.85, "magnetic_order": "none"}, "notes_on_the_results": {"notes": ["The remaining notes are on the crystal's structure and ground state.", "The ground state's band edges weren't searched for again with spin–orbit coupling, so its gap with that may be too wide."]}, "run_times": {"this_property": ["HSE06 single point with band energies (40 atoms, 18 k-points, bands at 6 k-points): 55 s on 32 vCPUs (AMD EPYC).", "HSE06 single point (40 atoms, 8 k-points): 30 s on 16 vCPUs (AMD EPYC).", "HSE06+SOC single point (40 atoms, 8 k-points): 5.5 min on 32 vCPUs (Intel Xeon).", "Together these used 3.5 vCPU-hours."]}}